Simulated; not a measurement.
{"film": "amorphous InGaZnO₄ of low density (4.75 g/cm³)", "defect": "one added H", "method": "Plane-wave PAW DFT in VASP 6.6.1, with the potentials In_d, Ga_d_GW, Zn, O and H, at 450 eV, in a periodic amorphous cell of about 72 metal atoms, made self-consistent at the one k-point (¼, ¼, ¼). Each run begins with a rough one in PBEsol, which in a charged cell gives a BRMIX warning, as it starts from neutral atoms. Every run is a single point at a structure that r²SCAN relaxed in our DFT code, in a cell that a learned potential had quenched. A defect's structure is a minimum from a search about one site. It needn't be the lowest there, nor its charge the stable one. The cell has one defect for about 100 O, and a uniform background cancels any charge. Its O are matched to the perfect film's by the least movement, which also names any vacant site, and a distance from the defect is from the nearest of that site and its H. r²SCAN and LAK are meta-GGAs, and HSE06 is a screened hybrid. A quadrupole coupling, as NMR sees it, is C_Q = eQV_zz/h, where V_zz is the largest principal value in size of the electric field gradient at the nucleus, with the atoms at rest and no spin. η is that tensor's asymmetry, from 0 to 1, and near 1 the sign of C_Q means little. Q is 2.85783 for ²H, −25.58 for ¹⁷O, 772 for ¹¹⁵In, 107 for ⁷¹Ga and 122 for ⁶⁷Zn, in mb (Pyykkö, Mol. Phys. 116, 1328, 2018), the last good to 8%. The cores are frozen, so their polarisation is left out. The atoms described are any H, any hydroxyl's O, the nearest metal to any H on metal and, where electrons are trapped, the nearby metal or pair of metals whose spheres gain most s electrons in r²SCAN. Beside an H, those must also match the metals that hold the electrons in our DFT code. If that leaves no O or no metal, the most changed one is added, which is that within 4 Å whose 1s level the defect moves most, up or down. In, Ga and Zn count as bonded to O within 2.65, 2.35 and 2.5 Å, and to H within 2.45, 2.2 and 2.25, and H to O within 1.3.", "film's_making": "The film is modelled by 8 cubic, periodic and stoichiometric cells of 168 atoms, with no surface and no hydrogen of their own. A learned potential cooled each from a melt, at 10 K/ps from 1,900 to 700 K, in a swollen box that it then released, which left it less dense, with wider voids. r²SCAN relaxed the cells to zero pressure, though a cube keeps a shear stress of about 1 GPa, and aged them: it put a vacancy (neutral, and +2) or a proton at each O, or a hydride beside each metal atom, relaxed, undid that and relaxed again, and kept any form that was over 0.04 eV lower with no O–O or metal–metal bond. A wider search can still find lower ones. A sputtered or ALD film isn't made so, and its structure may differ.", "known_errors": "Against PySCF's r²SCAN with all electrons in 11 small molecules, the gradients at In, Ga and Zn were on average 10 to 12% too small with the usual potentials, and 2 to 4% with semicore ones, which free the next s and p shells. With either they were about 4% too small at O, and 3% too large at H. In four cells of amorphous InGaZnO₄, semicore potentials raised In's by 10%, Ga's by 9% and Zn's by 4%. No value here is corrected for that. In five defects' cells with the usual potentials, a cutoff of 600 eV or four k-points moved an element's in r²SCAN by under 1% on average. No larger cell was tried, and no second code has repeated a film.", "lab_check": "Against seven measured couplings of Zn, Ga and O in crystalline oxides and hydroxides, r²SCAN's median miss was 20%, which misses our bar of 15%, LAK's 20% and HSE06's 18%. r²SCAN's were 20 to 26% too small at three Ga, 43% at the one Zn, and up to 17% too large at three O. With semicore potentials, which we tried afterwards, its median miss was 18%. We found none at In or H, or in a film.", "series": "Quadrupole couplings: added H atoms in amorphous InGaZnO₄ of low density (4.75 g/cm³)", "cell": {"name": "cell 5, site 116", "atoms_with_no_defect": "In24 Ga24 Zn24 O96", "side_Å": 13.77, "film's_density_g/cm³": 4.75}, "charge": "+1", "hydrogen_is": "a hydroxyl", "atoms_within_4_Å_of_the_defect_or_described_below,_by_their_numbers_in_this_cell,_xyz_in_Å": "H 168: 0.00 0.00 0.00; O 107: 0.73 0.46 -0.45; O 116: -1.88 -0.70 -0.32; O 154: 1.40 -1.61 1.10; Ga 42: 2.44 -0.58 -0.11; In 3: 0.11 1.88 -2.11; In 4: -2.54 1.26 -0.79; In 15: -1.37 -1.42 -2.22; In 1: 1.88 2.29 0.63; O 128: -1.49 0.65 -2.61; O 90: 2.13 0.86 2.22; O 127: -2.35 1.80 1.25; O 92: -1.29 2.97 -0.93; In 16: -2.75 -1.53 1.32; O 105: -0.25 -3.20 -1.32; Zn 59: 1.15 -3.29 0.15; O 157: 2.66 -1.49 -1.71; O 156: 3.31 1.10 -0.46; Ga 35: 2.12 -0.96 2.65; Ga 37: -1.27 3.32 0.90; O 74: 1.63 3.04 -1.36; Ga 46: 1.67 -1.03 -3.17; O 134: 0.39 3.33 1.68; O 75: 1.64 0.87 -3.35; O 98: -1.82 -1.25 3.23", "about_this_form": ["The film doesn't go back once this defect is undone, so its changes include a lasting rearrangement."], "nuclei": [{"nucleus": "²H of atom 168", "is": "a hydroxyl's H", "neighbours_(and_how_many_O_each_metal_has)": "nearest O at 0.976 and 2.03 Å; its O has Ga at 2.04 Å (5 O), In at 2.26 Å (5 O), In at 2.42 Å (6 O)", "C_Q_MHz": {"r²SCAN": 0.263, "LAK": 0.262, "HSE06": 0.264}, "η": {"r²SCAN": 0.04, "LAK": 0.04, "HSE06": 0.03}}, {"nucleus": "¹⁷O of atom 107", "is": "a hydroxyl's O", "neighbours_(and_how_many_O_each_metal_has)": "Ga at 2.04 Å (5 O), In at 2.26 Å (5 O), In at 2.42 Å (6 O); H at 0.976 Å", "from_the_defect_Å": 0.98, "in_the_perfect_film": "Ga at 1.99 Å (5 O), Ga at 2.00 Å (5 O), In at 2.22 Å (5 O), In at 2.27 Å (6 O)", "moved_from_there_Å": 1.17, "in_the_perfect_film_in_r²SCAN": {"C_Q_MHz": 2.41, "η": 0.7}, "C_Q_MHz": {"r²SCAN": -5.41, "LAK": -5.61, "HSE06": -5.44}, "η": {"r²SCAN": 0.44, "LAK": 0.38, "HSE06": 0.47}}, {"nucleus": "¹¹⁵In of atom 15", "is": "the most changed metal within 4 Å", "neighbours": "O at 2.10, 2.11, 2.15, 2.17 and 2.29 Å; nearest metal Zn at 3.02 Å", "from_the_defect_Å": 2.97, "in_the_perfect_film": "O at 2.07, 2.16, 2.20, 2.27, 2.27 and 2.31 Å; nearest metal Ga at 2.99 Å", "moved_from_there_Å": 0.27, "in_the_perfect_film_in_r²SCAN": {"C_Q_MHz": 220, "η": 0.59}, "C_Q_MHz": {"r²SCAN": 289, "LAK": 282, "HSE06": 303}, "η": {"r²SCAN": 0.36, "LAK": 0.36, "HSE06": 0.38}}], "other_atoms_within_4_Å": {"columns": "the atom (and its neighbours), its distance from the defect in Å, C_Q in MHz in the perfect film in r²SCAN, the same here in r²SCAN, LAK and HSE06, and η here in r²SCAN", "rows": ["O 116 (In3) 2.03 5.06 3.69 3.37 3.97 0.68", "O 154 (Ga2Zn) 2.40 5.07 5.30 5.00 5.45 0.54", "Ga 42 (5 O) 2.51 -12.3 -11.0 -11.1 -11.4 0.51", "In 3 (5 O) 2.83 412 441 434 467 0.71", "In 4 (5 O) 2.95 115 80 78 84 0.03", "In 1 (6 O, was 5 O) 3.03 328 278 276 293 0.39", "O 128 (In3) 3.08 3.57 4.18 3.99 4.23 0.92", "O 90 (In2Ga) 3.19 5.18 4.76 4.34 5.00 0.34", "O 127 (In2Ga) 3.21 3.16 3.24 2.92 3.43 0.43", "O 92 (In2Ga) 3.37 -3.91 -4.06 -3.87 -4.15 0.65", "In 16 (5 O) 3.41 -211 -179 -176 -189 0.77", "O 105 (InZn3) 3.47 -1.28 -1.10 -1.08 -1.08 0.28", "Zn 59 (4 O) 3.49 18.8 16.7 17.0 17.0 0.56", "O 157 (Ga3) 3.49 2.53 4.41 4.16 4.55 0.10", "O 156 (In2GaZn) 3.52 -1.75 -1.03 -1.08 -1.02 0.39", "Ga 35 (4 O) 3.53 24.7 25.4 25.5 26.5 0.61", "Ga 37 (4 O) 3.66 22.7 21.7 21.6 22.5 0.50", "O 74 (In2Zn) 3.71 4.09 -3.82 -3.71 -3.89 0.97", "Ga 46 (4 O, was 5 O) 3.73 11.4 -14.0 -14.2 -14.7 0.46", "O 134 (InGa2) 3.75 5.08 5.03 4.60 5.25 0.80", "O 75 (InGaZn2) 3.84 -2.11 2.46 2.26 2.60 0.96", "O 98 (InGa2) 3.91 5.31 5.22 4.77 5.43 0.30"]}, "run_times": ["r²SCAN ground state, with core levels and field gradients, in VASP, 2 runs (168 to 169 atoms): 729 to 758 s each on 16 vCPUs (AMD EPYC, Intel Xeon).", "LAK ground state, with core levels and field gradients, in VASP (169 atoms): 982 s on 16 vCPUs (AMD EPYC).", "HSE06 ground state, with core levels and field gradients, in VASP (169 atoms): 3,220 s on 16 vCPUs (AMD EPYC)."]}